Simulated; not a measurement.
{"formula": "Y4PtAu3", "space_group": "Pmm2", "property": "plasma frequency and Fermi velocity", "method": {"name": "r²SCAN", "program": "The DFT code and BoltzTraP2 26.3.1", "known_error": "In our tests on 28 metals, its plasma frequencies missed the measured ones by 13% in the median and were mostly too high, most of all in the magnets Fe and FeSn, at 1.7 and 2.6 times the measured."}, "notes": ["BoltzTraP2 interpolated the bands from 477 irreducible k-points. The sums over the Fermi surface are at 300 K, without spin–orbit coupling. The plasma frequency is Drude's, unscreened. All electrons are taken to have one mean free path λ, which isn't calculated. Correlations that make electrons heavier are left out."], "structure": {"cell": {"a": 3.757, "b": 4.612, "c": 10.795}, "sites": [["Y", "1a", 0, 0, 0], ["Y", "1b", 0, 0.5, 0.2855], ["Y", "1c", 0.5, 0, 0.5159], ["Y", "1d", 0.5, 0.5, 0.7824], ["Pt", "1a", 0, 0, 0.7331], ["Au", "1b", 0, 0.5, 0.5594], ["Au", "1c", 0.5, 0, 0.2342], ["Au", "1d", 0.5, 0.5, 0.0586]], "relaxed_in": "r²SCAN", "starting_structure": "a calculated one from the Alexandria database"}, "values": {"plasma_frequency_eV": 3.91, "rms_fermi_velocity_1e5_m_per_s": 4.61, "resistivity_times_mean_free_path_1e-16_ohm_m2": 16.0, "lowest_plasma_frequency_eV": 3.07, "highest_plasma_frequency_eV": 4.37, "resistivity_times_mean_free_path_along_best_axis_1e-16_ohm_m2": 12.9, "resistivity_times_mean_free_path_along_worst_axis_1e-16_ohm_m2": 25.2}, "ground_state": {"method": "r²SCAN", "program": "dft", "energy_above_hull_meV_per_atom": 1, "magnetic_order": "none"}, "notes_on_the_results": {"notes": ["The plasma frequency is 4.37 eV along b, 4.16 along a and 3.07 along c, with a root mean square of 3.91. On their own k-mesh, these sums have 0.65 states per eV and atom at the Fermi level.", "The resistivity times λ is 12.9 × 10⁻¹⁶ Ω m² along b, 14.3 along a and 25.2 along c, with a harmonic mean of 16.0."]}, "run_times": {"this_property": ["r²SCAN single point with band energies (8 atoms, 252 k-points, bands at 80 k-points): 32 s on 4 vCPUs (AMD EPYC).", "r²SCAN single point with band energies, 4 runs (8 atoms, 252 k-points): from 12 s (bands at 204 k-points) to 25 s (bands at 320 k-points) on 16 vCPUs (AMD EPYC), summing to 78 s.", "BoltzTraP2, band interpolation and Boltzmann transport, 3 runs (8 atoms, 8 bands): from 5 s (80 irreducible k-points) to 6 s (477 irreducible k-points) on 4 vCPUs (Intel Xeon), summing to 17 s.", "Together these used 24 vCPU-minutes."]}}